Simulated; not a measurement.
{"property": "binding of a point defect to a dislocation", "host": "GaSb", "host_structure": "zinc-blende", "dislocation": "90° Shockley partial", "burgers_vector": "1/6⟨112⟩, 2.50 Å long", "line": "⟨110⟩", "glide_plane": "{111}", "core": "Ga core", "form": "glide set, with the double-period reconstruction", "defect": "Be in place of Ga", "series": ["Substitutes for Ga, and its vacancy, at the 90° Shockley partial (Ga core; double period) in GaSb, by defect", "Be in place of Ga at the dislocations of GaSb, by dislocation"], "definition": "The defect's energy in the perfect crystal less that at its best place found at the core, each over the same cell without it, so that a positive value means attraction. The defect is defined by the atoms added and removed, and may take any shape. The main value has the Fermi level at the middle of each method's own gap, and on each side the charge that HSE06 makes stable there, among those found. The cores' own bands keep their filling.", "cell": "A periodic cell of 576 atoms, 17.3 Å long along the line, has two straight dislocations of opposite sign, joined by a ribbon of intrinsic stacking fault. Each lies 21 Å from the nearest other, and the cell was strained to cancel its mean stress, except along the line. The two cores are chemically unlike, and can carry opposite charges, which shifts each one's electrostatic potential. One dislocation takes the defect.", "method": "Plane-wave PAW DFT in our DFT code, at 0 K, with no vibrations or spin–orbit coupling. Every run has a cutoff of 330 eV (the middle of its fade, and below the program's default for many elements), with our DFT code's larger frozen core for Sb, and Gaussian smearing of 0.01 eV. r²SCAN relaxed the structures, at its own lattice. The values in HSE06 and a dielectric-dependent r²SCAN hybrid (6.4% exact exchange, which is 1/ε∞ in r²SCAN) are single points on those. Each supercell's energy follows our DFT code's search for lower electronic states, magnetic ones included. The reference is a perfect supercell of 576 atoms with the same length along the line. Forces are under 0.02 eV/Å, at the k-point (¼, ¼, ¼). Charged cells have Kumagai and Oba's correction, with r²SCAN's static permittivity (a mean of 16.8), and the two cells are aligned by the potential at the atoms farthest from the cores. A charge counts only where our own test finds its carriers bound to the defect, and not spread through the cell or along a core. A carrier that only a hybrid's own relaxation would trap is missed.", "search": "At the core the learned potential PET-MAD made 64 relaxations, from unlike sites and from random leaps. At each charge of the main search another learned potential relaxed 44 starts. DFT relaxed 18 structures: the lowest of those and some sites picked for their strain or bonding, and at other charges its own lowest and some with a bond opened, and some for their likeness to the crystal's best. The perfect crystal was searched likewise, with 3 in DFT.", "known_errors": "This kind of calculation missed its small check against measurements. In Si, r²SCAN binds neutral O 44% and neutral B 90% more strongly than measured, and neutral Au 53% more weakly, though measurements average over sites. A weaker check of sites, mostly against images of nitride alloys, passed with 9 of 10: in eight cases in GaN, AlN and diamond (four from one experiment) r²SCAN puts the solute on the observed side of the core, as its size alone would, and in GaN it picks the dislocation that gathers more Al, but not the one that gathers more Mg. Binding energies in other hosts, and the charge levels, are unchecked. In 15 repeats, a cell with 1.8 times the atoms changed r²SCAN's binding by 0.025 eV (3%) on average, and by up to 0.08 eV (20%) for a charged dopant in GaAs. In 5, a longer line changed it by 0.016 eV (1%) on average. In 29 random cases, two searches from different seeds, one twice as wide and neither with exchanges of atoms, gave main values within 0.05 eV in 25. For a vacancy and an interstitial in SiC they differed by 0.6 and 0.7 eV (19 and 66%). In 6 cases the energy at some charge differed by over 0.1 eV, so the other charges and the levels are less sure. On 67 bindings in 14 semiconductors, r²SCAN in VASP differed by 0.024 eV (2%) on average, and at most by 0.18 eV (43%), for Cu in InP. That leaves out five in which VASP ended in another spin state, and those in which it gave no value. In 58 tests of r²SCAN, PBEsol and RPBE on small cells, these settings gave forces within 0.5% of those at 600 eV with the default cores.", "doubts": ["A charged defect's binding here includes the electrostatic potential of a charged line, which depends on the distance to the other core, and in a real crystal on its screening.", "Some of these results are doubtful; see the notes after them."], "charge": {"at_the_core": -1, "in_the_perfect_crystal": -1}, "binding_energy_eV": {"r²SCAN": -0.18, "HSE06": -0.19, "dielectric-dependent r²SCAN hybrid": -0.19}, "agreement": "All find repulsion. They span 0.01 eV, or 5% of their mean size.", "by_charge": {"+1": {"r²SCAN at the core": "3 Sb at 2.39–2.40 Å, 0.0 μB", "r²SCAN in the perfect crystal": "leaves holes in a band"}, "0": {"r²SCAN at the core": "leaves holes in a band", "r²SCAN in the perfect crystal": "leaves holes in a band"}, "−1": {"r²SCAN at the core": "4 Sb at 2.44–2.47 Å, 0.0 μB", "r²SCAN in the perfect crystal": "4 Sb at 2.48 Å, 0.0 μB", "binding_eV": {"r²SCAN": -0.18, "HSE06": -0.19}}}, "charge_levels": {"about": "Transitions between the charges that count, in eV above the perfect crystal's valence edge, so with no shallow, hydrogen-like ones. HSE06 has only the charges that r²SCAN makes stable, or nearly so, in or near its gap, at the core or in the crystal. The core's are given only within the window in which the clean core stays neutral, as judged by the clean array's bands and by opening a bond to trap two carriers.", "r²SCAN": {"crystal's_gap": 0.42, "in_the_perfect_crystal": "none found", "window": [0.07, 0.37], "at_the_core": {"+1/−1": 0.13}, "binding_eV_with_the_Fermi_level_at_the_window's_ends": [-0.06, -0.18]}, "HSE06": {"crystal's_gap": 0.78, "in_the_perfect_crystal": "none found", "window": [0.1, 0.68], "at_the_core": {"+1/−1": 0.34}, "binding_eV_with_the_Fermi_level_at_the_window's_ends": [0.28, -0.19]}}, "by_place": {"about": "r²SCAN's binding at each unlike place that it relaxed, with the charge −1 there and in the perfect crystal. It leaves out 1 where the defect didn't hold that charge or the other dislocation changed, which may be lower.", "columns": ["x from the core's middle (Å)", "y", "the clean site's volume (% over the crystal's)", "nearest atoms", "binding (eV)"], "rows": [[10.1, -10.5, 0.1, "4 Sb at 2.48–2.49 Å", 0.01, "between the dislocations"], [2.4, 3.7, -3.0, "4 Sb at 2.44–2.47 Å", -0.18], [-1.2, 3.8, -4.6, "4 Sb at 2.42–2.47 Å", -0.19], [2.4, 3.8, -5.5, "4 Sb at 2.42–2.47 Å", -0.21], [-0.2, -3.3, 6.4, "4 Sb at 2.50–2.60 Å", -0.26], [0.2, -3.3, 5.2, "4 Sb at 2.47–2.67 Å", -0.27], [-0.7, 0.3, -4.4, "1 Ga + 3 Sb at 2.35–2.54 Å", -0.56]]}, "structures_in_r²SCAN": {"about": "Of the main states. Atoms are given in Å from the guest, with z along the line, and at the core y normal to {111}. The crystal's nearest neighbours are 2.66 Å apart. A Löwdin charge depends on its basis, and suits only a comparison of the two places.", "clean_core": {"period_ang": 8.67, "in_8.67_ang_of_line": {"rings_of_3_4_5_or_7_atoms": {"5": 4, "7": 8}, "atoms_without_their_four_usual_neighbours": {"Ga bonded to 1 Ga and 3 Sb": 4}}, "shortest_and_longest_bonds_ang": {"Ga–Sb": [2.61, 2.79], "Ga–Ga": [2.49, 2.5]}, "least_and_greatest_bond_angle_deg": [91, 135]}, "at_the_core": {"ang_from_the_core's_middle": 4.4, "side": "the extra half-plane's (compressed)", "clean_site's_Voronoi_volume_percent_over_the_crystal's": -3.0, "clean_site's_neighbours": {"Sb": 4}, "electron's_potential_energy_at_the_clean_site_over_the_far_atoms'_eV": 0.29, "nearest_atoms": "4 Sb at 2.44–2.47 Å", "ang_off_its_site": 0.02, "host_atoms_that_moved_over_0.3_bonds": 0, "Lowdin_charge_e": 1.3, "moment_added_to_the_cell_muB": 0.0, "charge_correction_eV": 0.04, "atoms": ["Be 0.00 0.00 0.00", "Sb 1.06 -0.84 -2.03", "Sb -2.31 -0.84 -0.09", "Sb 1.13 -0.72 2.07", "Sb 0.03 2.47 0.02", "Ga -3.56 0.05 2.05", "Ga 3.56 -0.05 -2.11", "Ga 0.86 -3.51 -2.05", "Ga -3.58 0.08 -2.19", "Ga 0.67 -3.27 2.55", "Ga 3.62 0.01 2.22", "Ga 2.46 3.47 0.06", "Ga -1.13 3.50 2.14", "Ga -1.13 3.55 -2.07", "Ga 0.02 0.11 -4.27", "Ga 0.02 0.11 4.29", "Ga -3.18 -3.29 -0.75", "Sb 1.77 -4.35 0.28"]}, "in_the_perfect_crystal": {"nearest_atoms": "4 Sb at 2.48 Å", "ang_off_its_site": 0.0, "host_atoms_that_moved_over_0.3_bonds": 0, "Lowdin_charge_e": 1.29, "moment_added_to_the_cell_muB": 0.0, "charge_correction_eV": 0.04, "atoms": ["Be 0.00 0.00 0.00", "Sb -2.34 -0.83 0.00", "Sb 0.00 2.48 0.00", "Sb 1.17 -0.82 2.03", "Sb 1.17 -0.82 -2.03", "Ga -1.22 3.51 2.12", "Ga 1.25 -3.47 2.16", "Ga 1.25 -3.47 -2.16", "Ga -3.71 -0.02 2.12", "Ga -2.49 -3.47 0.00", "Ga -3.71 -0.02 -2.12", "Ga 3.69 -0.02 2.16", "Ga 2.44 3.51 0.00", "Ga -1.22 3.51 -2.12", "Ga 3.69 -0.02 -2.16", "Ga 0.03 -0.02 4.28", "Ga 0.03 -0.02 -4.28"]}}, "notes_on_the_results": {"doubts": ["The defect is hardly bound or is repelled, so the value is only that of the best place tried, 4 Å from the core's middle, and would tend to zero farther out.", "Our DFT code warned of gap_may_close in HSE06 and the dielectric-dependent r²SCAN hybrid."]}, "run_times": ["r²SCAN relaxation of the host alone in the dipole's cell, with a search for lower electronic states, in our DFT code (576 atoms): 64 s on one H100.", "a search of a defect's sites and shapes, with the learned potential PET-MAD, 2 runs (576 atoms): 146 to 195 s each on 16 vCPUs (AMD EPYC).", "r²SCAN relaxation of the defect in the dipole's cell, with a search for lower electronic states, in our DFT code, 18 runs (576 atoms): 62 to 191 s each on one H100.", "relaxations with a learned potential, and not DFT, 7 runs (576 atoms): 5 to 8 s each on one shared H100.", "r²SCAN relaxation of the host after the guest has left, in the dipole's cell, with a search for lower electronic states, in our DFT code (576 atoms): 108 s on one H100.", "HSE06 single point of the defect in the dipole's cell, with a search for lower electronic states, in our DFT code, 2 runs (576 atoms): 143 to 147 s each on one H100.", "HSE06 single point of the host alone in the dipole's cell, with a search for lower electronic states, in our DFT code (576 atoms): 132 s on one H100.", "r²SCAN relaxation of carriers that the clean core traps, in the dipole's cell, with a search for lower electronic states, in our DFT code, 2 runs (576 atoms): 65 to 146 s each on one H100.", "HSE06 single point of carriers that the clean core traps, in the dipole's cell, with a search for lower electronic states, in our DFT code (576 atoms): 147 s on one H100.", "dielectric-dependent r²SCAN hybrid single point of the defect in the dipole's cell, with a search for lower electronic states, in our DFT code (576 atoms): 174 s on one H100.", "dielectric-dependent r²SCAN hybrid single point of the host alone in the dipole's cell, with a search for lower electronic states, in our DFT code (576 atoms): 180 s on one H100.", "r²SCAN relaxation of the host alone in the perfect supercell, with a search for lower electronic states, in our DFT code (576 atoms): 57 s on one H100.", "r²SCAN relaxation of the defect in the perfect supercell, with a search for lower electronic states, in our DFT code, 3 runs (576 atoms): 59 to 71 s each on one H100.", "HSE06 single point of the defect in the perfect supercell, with a search for lower electronic states, in our DFT code (576 atoms): 150 s on one H100.", "HSE06 single point of the host alone in the perfect supercell, with a search for lower electronic states, in our DFT code (576 atoms): 136 s on one H100.", "dielectric-dependent r²SCAN hybrid single point of the defect in the perfect supercell, with a search for lower electronic states, in our DFT code (576 atoms): 179 s on one H100.", "dielectric-dependent r²SCAN hybrid single point of the host alone in the perfect supercell, with a search for lower electronic states, in our DFT code (576 atoms): 161 s on one H100."]}